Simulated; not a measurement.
{"formula": "Ba3YBi2O9", "space_group": "P-3m1", "property": "plasma frequency and Fermi velocity", "method": {"name": "r²SCAN", "program": "The DFT code and BoltzTraP2 26.3.1", "known_error": "In our tests on 28 metals, its plasma frequencies missed the measured ones by 13% in the median and were mostly too high, most of all in the magnets Fe and FeSn, at 1.7 and 2.6 times the measured."}, "notes": ["BoltzTraP2 interpolated the bands from 238 irreducible k-points. The sums over the Fermi surface are at 300 K, without spin–orbit coupling. The plasma frequency is Drude's, unscreened. All electrons are taken to have one mean free path λ, which isn't calculated. Correlations that make electrons heavier are left out."], "caution": "The crystal's structure or ground state is in some doubt; see the notes after the results.", "structure": {"cell": {"a": 6.123, "c": 7.496}, "sites": [["Ba", "1a", 0, 0, 0], ["Ba", "2d", "1/3", "2/3", 0.3323], ["Y", "1b", 0, 0, 0.5], ["Bi", "2d", "1/3", "2/3", 0.8299], ["O", "3e", 0.5, 0, 0], ["O", "6i", 0.1701, 0.8299, 0.6709]], "relaxed_in": "r²SCAN", "starting_structure": "a calculated one from the Alexandria database"}, "values": {"plasma_frequency_eV": 1.91, "rms_fermi_velocity_1e5_m_per_s": 4.08, "resistivity_times_mean_free_path_1e-16_ohm_m2": 61.1, "lowest_plasma_frequency_eV": 0.84, "highest_plasma_frequency_eV": 2.26, "resistivity_times_mean_free_path_along_best_axis_1e-16_ohm_m2": 45.8, "resistivity_times_mean_free_path_along_worst_axis_1e-16_ohm_m2": 184}, "ground_state": {"method": "r²SCAN", "program": "dft", "energy_above_hull_meV_per_atom": 31, "magnetic_order": "none"}, "notes_on_the_results": {"notes": ["The plasma frequency is 2.26 eV in the ab plane and 0.84 along c, with a root mean square of 1.91. On their own k-mesh, these sums have 0.14 states per eV and atom at the Fermi level.", "The resistivity times λ is 45.8 × 10⁻¹⁶ Ω m² in the ab plane and 184 along c, with a harmonic mean of 61.1.", "The remaining notes are on the crystal's structure and ground state.", "By the formula's charges, its Bi has a partly filled s shell, so in the real crystal those ions may split into two valences and open a gap. In our tests BaBiO₃, SrBiO₃ and BiO₂ were metals with one Bi site, but had gaps in lower forms with two."]}, "run_times": {"this_property": ["r²SCAN single point with band energies, 5 runs (15 atoms, 243 k-points): from 11 s (bands at 55 k-points) to 19 s (bands at 320 k-points) on 16 vCPUs (AMD EPYC), summing to 79 s.", "BoltzTraP2, band interpolation and Boltzmann transport, 3 runs (15 atoms, 1 band): from 2 s (238 irreducible k-points) to 3 s (101 irreducible k-points) on 4 vCPUs (AMD EPYC), summing to 8 s.", "Together these used 22 vCPU-minutes."]}}